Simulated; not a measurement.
{"formula": "Mo2Se3S", "space_group": "P3m1", "property": "point defect", "of": {"defect": "Se on S's site"}, "method": {"name": "HSE06 supercell at one k-point, with the atoms held where r²SCAN+rVV10 left them after a search in PBEsol, and corrected for its size", "program": "VASP 6.6.1, with our DFT code for the band gap and the permittivities, and pydefect 0.10.1 for the correction", "known_error": "This sort of defect wasn't checked systematically, but donors' levels deeper than 0.1 eV were 0.3 eV from measured ones on average, and anion vacancies' 0.5 eV."}, "notes": ["Charges from +2 to −2 were calculated, in a supercell of 54 atoms whose images lie 9.8 Å apart. There, at one mean-value k-point, away from Γ, VASP relaxed eleven defect structures with PBEsol, and then, with r²SCAN+rVV10, the best at each charge that the defect held. A relaxation stops, often at its first step in the second functional, once it is predicted to gain under 4 meV more in the first or 8 meV in the second, and that gain is counted. One that runs out of steps may have up to 50 meV left. The size correction (after Kumagai and Oba) uses a static permittivity of 6.6 to 16.1 by axis.", "VASP then ran HSE06 on one of the defect's structures and on the perfect cell, with the atoms held. Those are the states that were stable in r²SCAN or might become so, and the hybrid hasn't tested any other charge. The valence-band top is the perfect cell's highest level, moved by r²SCAN's step from its k-point to the true top, and the gap of 1.2 eV is HSE06's by our DFT code.", "An electron that might trap itself beside it wasn't sought. Only the nearest neighbours are listed, so longer bonds may be left out."], "caution": "The crystal's structure or ground state is in some doubt; see the notes after the results.", "values": {"host_band_gap_eV": 1.22, "stable_charges": [0], "transition_levels": []}, "structure": {"cell": {"a": 3.271, "c": 12.923}, "sites": [["Mo", "1a", 0, 0, 0], ["Mo", "1b", "1/3", "2/3", 0.4902], ["Se", "1a", 0, 0, 0.361], ["Se", "1a", 0, 0, 0.6193], ["Se", "1b", "1/3", "2/3", 0.8699], ["S", "1b", "1/3", "2/3", 0.117]], "relaxed_in": "r²SCAN+rVV10", "starting_structure": "a calculated one from the Open Quantum Materials Database"}, "ground_state": {"method": "r²SCAN+rVV10", "program": "our DFT code", "energy_above_hull_meV_per_atom": 7, "magnetic_order": "none"}, "notes_on_the_results": {"notes": ["The defect is neutral at every Fermi level, with no level found in the gap. No positive state was found to be stable in the gap. No negative state was found to be stable in the gap.", "Counting from the valence-band top, the study from r²SCAN+rVV10's energies, in the same gap, has no level in the gap.", "At a charge of 0, it has 3 Mo at 2.54 Å, where S had 3 Mo at 2.42 Å.", "The remaining notes are on the crystal's structure and ground state.", "At its size, the gap in r²SCAN+rVV10 is typically 20 to 40% too narrow, by our tests, and can be under half the real one."]}, "run_times": {"this_property": ["Our DFT code, r²SCAN single point, 2 runs (6 atoms): 4 s (98 k-points) and 7 s (432 k-points) on 4 vCPUs (AMD EPYC).", "Our DFT code, r²SCAN single point with band energies, 3 runs (6 atoms, 225 k-points): from 5 s (bands at 12 k-points) to 13 s (bands at 123 k-points) on 4 vCPUs (AMD EPYC), summing to 27 s.", "Our DFT code, HSE06 single point with band energies (6 atoms, 144 k-points, bands at 2 k-points): 42 s on 16 vCPUs (AMD EPYC).", "Our DFT code, HSE06 single point (6 atoms, 144 k-points): 31 s on 16 vCPUs (AMD EPYC).", "Our DFT code, r²SCAN DFPT Γ-point phonons, permittivity and Born charges with their ground state (6 atoms, 225 k-points, 225-point k-mesh for the density and further k-points of its own for the field's response): 28 s on 16 vCPUs (AMD EPYC).", "pydefect, finite-size charge corrections, 10 runs: 2 to 3 s each on 4 vCPUs (AMD EPYC), summing to 22 s.", "Its runs, timed or not, include those on the perfect crystal, and the semilocal search for the defect's structures."]}}